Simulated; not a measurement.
{"formula": "Ag2Au3S3", "space_group": "C2", "property": "lattice thermal conductivity", "of": {"temperature_K": 300}, "method": {"name": "harmonic phonons by finite displacements in r²SCAN+rVV10", "program": "Our DFT code for the forces and phonopy 4.13 for the interpolation, with our own scripts for the force constants and sums", "known_error": "In our tests of r²SCAN, 11 of 136 crystals with a measured structure had an imaginary mode, and in 7 crystals whose lowest mode was at 20i to 73i cm⁻¹, VASP's lay within 9 cm⁻¹ of it."}, "notes": ["The electrons are smeared by 0.15 eV, which weakens any anomaly that comes from the Fermi surface.", "In a metal an imaginary mode can depend on the functional: in our test on a compound without moments, one of about 70i cm⁻¹ in r²SCAN was a real 75 in PBEsol.", "The k-points can move a metal's low modes far: in our tests a denser mesh raised one by half in one metal, and made a large imaginary one real in another.", "Wavevectors q are in the reciprocal axes of the conventional cell.", "The values leave out spin–orbit coupling."], "caution": "The crystal's structure or ground state is in some doubt; see the notes after the results.", "structure": {"cell": {"a": 9.759, "b": 7.425, "c": 4.895, "beta": 81.28}, "sites": [["Ag", "4c", 0.1882, 0, 0.6306], ["Au", "2a", 0, 0.232, 0], ["Au", "4c", 0.1358, 0.7026, 0.1004], ["S", "2b", 0, 0.7986, 0.5], ["S", "4c", 0.1791, 0.227, 0.2565]], "relaxed_in": "r²SCAN+rVV10", "starting_structure": "a calculated one from the Alexandria database"}, "values": {"conductivity_W_per_m_K": null}, "ground_state": {"method": "r²SCAN+rVV10", "program": "our DFT code", "energy_above_hull_meV_per_atom": 123, "magnetic_order": "none"}, "notes_on_the_results": {"notes": ["No conductivity was calculated, since the Boltzmann equation needs every phonon to be real.", "There are imaginary modes at 2 of the 6 wavevectors that were calculated. The lowest calculated mode is 27i cm⁻¹ at q = (0, 0, 1/2). It has 65% of its kinetic energy on Au, 18% on Ag and 17% on S. So the crystal, as calculated, would distort at 0 K, unless zero-point motion prevents it. Heat can make such a structure stable, which harmonic phonons can't show.", "The remaining notes are on the crystal's structure and ground state.", "The crystal's relaxation moved far from the starting structure."]}, "run_times": {"this_property": ["Our DFT code, r²SCAN+rVV10 single point, 140 runs: from 13 s (8 atoms, 512 k-points) to 4.3 min (16 atoms, 672 k-points) on 16 vCPUs, summing to 3.3 h.", "phonopy, phonon spectrum and thermal properties from given force constants (8 atoms): 2 s on 4 vCPUs (Intel Xeon).", "phonopy, phonon density of states from given force constants (8 atoms): 1 s on 4 vCPUs (Intel Xeon).", "Together these used 52 vCPU-hours."]}}